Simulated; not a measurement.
{"formula": "C8H16N6NiO4", "space_group": "P2_1/c", "property": "Bader charges", "method": {"name": "r²SCAN+rVV10, with Bader's analysis of the density", "program": "our DFT code", "known_error": "In our tests on over 100 crystals, our DFT code's and VASP's mean charges of an element differed by 0.01 e in the median, and by about 0.3 e at most, in perchlorates, where our DFT code's match a calculation with all the electrons."}, "notes": ["Sites are numbered by element in the order of the structure's list, and are given only where an element's atoms differ by 0.05 e or more.", "A Bader charge is not an oxidation state: in a salt it's usually smaller, and in an alloy it also counts how the atoms share the space.", "Our own script averages the atoms' charges, and gives any maximum of the density on a bond between two like atoms of a non-metal or metalloid to those atoms.", "The remaining notes are on the crystal's structure and ground state.", "In a crystal of molecules, the gap in r²SCAN+rVV10 was typically 35 to 45% narrower than by G₀W₀ in our tests."], "values": {"mean_charges_e": {"Ni": 0.99, "C": 1.14, "O": -1.17, "N": -1.3, "H": 0.15}, "charges_of_unlike_sites_e": {"C1": 1.86, "C2": 1.86, "C3": 0.42, "C4": 0.43, "N1": -1.27, "N2": -1.27, "N3": -1.36, "H1": 0.41, "H2": 0.42, "H3": 0.08, "H4": 0.05, "H5": 0.05, "H6": 0.06, "H7": 0.05, "H8": 0.06}, "mean_basin_volumes_Å3": {"Ni": 12.9, "C": 6.5, "O": 14.0, "N": 14.3, "H": 5.6}}, "structure": {"cell": {"a": 9.629, "b": 5.939, "c": 13.593, "beta": 130.28}, "sites": [["Ni", "2a", 0, 0, 0], ["C", "4e", 0.1495, 0.1369, 0.6775], ["C", "4e", 0.2382, 0.1429, 0.5573], ["C", "4e", 0.2709, 0.6705, 0.3236], ["C", "4e", 0.4663, 0.6247, 0.1223], ["O", "4e", 0.1588, 0.0285, 0.7696], ["O", "4e", 0.3441, 0.0506, 0.5353], ["N", "4e", 0.0533, 0.1776, 0.1325], ["N", "4e", 0.144, 0.1804, 0.987], ["N", "4e", 0.242, 0.0454, 0.6467], ["H", "4e", 0.0072, 0.1347, 0.1792], ["H", "4e", 0.1624, 0.1437, 0.9231], ["H", "4e", 0.2284, 0.7115, 0.7473], ["H", "4e", 0.2498, 0.7429, 0.3864], ["H", "4e", 0.4137, 0.6265, 0.3785], ["H", "4e", 0.3904, 0.7277, 0.6124], ["H", "4e", 0.4524, 0.1633, 0.4053], ["H", "4e", 0.4469, 0.0649, 0.2784]], "relaxed_in": "r²SCAN+rVV10", "starting_structure": "a measured one from the Crystallography Open Database"}, "ground_state": {"method": "r²SCAN+rVV10", "program": "our DFT code", "energy_above_hull_meV_per_atom": 186, "magnetic_order": "none"}, "notes_on_the_results": {"notes": ["The remaining notes are on the crystal's structure and ground state.", "Its volume ends 5% smaller than in the measured structure from which it began. The calculation leaves out thermal and zero-point expansion."]}, "run_times": {"this_property": ["Our DFT code, r²SCAN+rVV10 single point with Bader charges (70 atoms, 72 k-points): 40 s on 16 vCPUs (AMD EPYC)."]}}